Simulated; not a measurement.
{"material": "amorphous Si₀.₇Sc₀.₃O₁.₈₅ on GaN", "family": "amorphous insulators on GaN and silicon carbide", "design": {"channel": "GaN", "host": "Si", "guest": "Sc", "share": 0.3, "nitrogen": 0}, "what": "one periodic stack of amorphous Si₀.₇Sc₀.₃O₁.₈₅ and GaN(0001), with two interfaces", "formula": "Ga120Sc12H18N120O83Si28", "method": "Quenched from the melt with the learned potential PET-MAD, and partly relaxed in r²SCAN with the channel's inner planes held. The barriers use this stack's line-up, HSE06 edges for the channel, and dielectric-dependent PBE0 edges for the vibrating glass. The channel is two mirrored halves, whose backs are capped with hydrogen and face each other across a gap.", "check_against_measurements": {"summary": "Barriers for holes were compared with 18 photoemission values from three groups, mostly of simple oxides on GaN. A change of insulator within one group's values was 0.63 eV off, against 1.03 eV for predicting no change, but among the metal oxides alone it was hardly better than predicting no change. Barriers for electrons failed the same check (1.6 eV off, no better than no change), and oxynitrides, the interface's own dipole and the other properties are unchecked.", "properties": {"barrier for holes": {"bar": "missed, with an error in a change of 0.63 eV, where 0.5 was allowed and predicting no change gives 1.03", "least_change_taken_as_resolved": "0.65 eV"}}, "failed": {"barrier for electrons": "an error in a change of 1.63 eV, against a bar of 0.50 and 1.60 for predicting no change"}}, "known_limit": "Against 12 measured cases on GaN and SiC, ten of this method's conduction edges were within about 0.8 eV, as often high as low. MgO's was about 3 eV too low, and that of an oxide of Al and Ti 1.5 eV too high. So a change in the barrier for electrons between insulators was no better than predicting none.", "caveats": ["By our own rule, a cell is partly crystallised if its cations' strongest Bragg peak is over half a perfect crystal's. Glassy ones have 0.15 to 0.4 of it, and some lie between.", "The hybrid's gaps of these glasses can miss those of real films by about 2 eV either way. Silica's is 9.9 eV against a measured 8.9 (Afanas'ev and Stesmans, 2000), and MgO's barriers on GaN are 2.3 eV for holes and 0.1 for electrons, against a measured 1.2 and 2.8 (Supardan and colleagues, 2019)."], "against_photoemission": "This very pair wasn't compared. In the check's SiO₂ on GaN, the barrier for holes is within 0.1 eV of the median of 2 series of measurements (whose values span 1.2 eV). This design may miss by another amount.", "quench_ps": 13.8, "partly_crystallised": false, "strongest_bragg_peak_of_the_cations": 0.225, "barriers_ev": {"electrons": 3.265, "holes": 1.836}, "r2scan_gap_at_one_k_point_ev": 2.397, "largest_force_left_ev_angstrom": 0.044, "structure_from_learned_potential": {"lattice_angstrom": [[9.567, 5.524, 0.0], [-9.567, 5.524, 0.0], [0.0, 0.0, 46.617]], "sites_fractional": [["Ga", 0.9935, 0.4926, 0.6035], ["Ga", 0.1648, 0.8287, 0.601], ["Ga", 0.9983, 0.9934, 0.5998], ["Ga", 0.168, 0.3312, 0.6004], ["Ga", 0.3363, 0.669, 0.6022], ["Ga", 0.3328, 0.1659, 0.5955], ["Ga", 0.499, 0.5013, 0.6036], ["Ga", 0.6652, 0.831, 0.5989], ["Ga", 0.5016, 0.998, 0.6021], ["Ga", 0.6676, 0.3382, 0.6032], ["Ga", 0.8324, 0.6676, 0.603], ["Ga", 0.8364, 0.1671, 0.6042], ["N", 0.1644, 0.6599, 0.5893], ["N", 0.3337, 0.9987, 0.5884], ["N", 0.1646, 0.1619, 0.5869], ["N", 0.3343, 0.5013, 0.5884], ["N", 0.4972, 0.8324, 0.5861], ["N", 0.498, 0.3338, 0.5879], ["N", 0.6649, 0.6622, 0.5878], ["N", 0.8346, 0.0014, 0.588], ["N", 0.669, 0.1696, 0.5902], ["N", 0.8333, 0.5026, 0.5885], ["N", 0.0001, 0.8296, 0.5871], ["N", 0.0008, 0.331, 0.588], ["Ga", 0.1661, 0.6644, 0.5469], ["Ga", 0.3336, 0.9984, 0.5457], ["Ga", 0.1653, 0.1662, 0.545], ["Ga", 0.3344, 0.501, 0.5465], ["Ga", 0.499, 0.8327, 0.5454], ["Ga", 0.5016, 0.3353, 0.5458], ["Ga", 0.6667, 0.6654, 0.5463], ["Ga", 0.8334, 0.0011, 0.5461], ["Ga", 0.6677, 0.1675, 0.5473], ["Ga", 0.8339, 0.501, 0.5468], ["Ga", 0.9994, 0.832, 0.5458], ["Ga", 0.9995, 0.3332, 0.5465], ["N", 0.0, 0.5, 0.5324], ["N", 0.1667, 0.8333, 0.5324], ["N", 0.0, 0.0, 0.5324], ["N", 0.1667, 0.3333, 0.5324], ["N", 0.3333, 0.6667, 0.5324], ["N", 0.3333, 0.1667, 0.5324], ["N", 0.5, 0.5, 0.5324], ["N", 0.6667, 0.8333, 0.5324], ["N", 0.5, 0.0, 0.5324], ["N", 0.6667, 0.3333, 0.5324], ["N", 0.8333, 0.6667, 0.5324], ["N", 0.8333, 0.1667, 0.5324], ["Ga", 0.0, 0.5, 0.4904], ["Ga", 0.1667, 0.8333, 0.4904], ["Ga", 0.0, 0.0, 0.4904], ["Ga", 0.1667, 0.3333, 0.4904], ["Ga", 0.3333, 0.6667, 0.4904], ["Ga", 0.3333, 0.1667, 0.4904], ["Ga", 0.5, 0.5, 0.4904], ["Ga", 0.6667, 0.8333, 0.4904], ["Ga", 0.5, 0.0, 0.4904], ["Ga", 0.6667, 0.3333, 0.4904], ["Ga", 0.8333, 0.6667, 0.4904], ["Ga", 0.8333, 0.1667, 0.4904], ["N", 0.1667, 0.6667, 0.4767], ["N", 0.3333, 1.0, 0.4767], ["N", 0.1667, 0.1667, 0.4767], ["N", 0.3333, 0.5, 0.4767], ["N", 0.5, 0.8333, 0.4767], ["N", 0.5, 0.3333, 0.4767], ["N", 0.6667, 0.6667, 0.4767], ["N", 0.8333, 1.0, 0.4767], ["N", 0.6667, 0.1667, 0.4767], ["N", 0.8333, 0.5, 0.4767], ["N", 0.0, 0.8333, 0.4767], ["N", 1.0, 0.3333, 0.4767], ["Ga", 0.1667, 0.6667, 0.4347], ["Ga", 0.3333, 1.0, 0.4347], ["Ga", 0.1667, 0.1667, 0.4347], ["Ga", 0.3333, 0.5, 0.4347], ["Ga", 0.5, 0.8333, 0.4347], ["Ga", 0.5, 0.3333, 0.4347], ["Ga", 0.6667, 0.6667, 0.4347], ["Ga", 0.8333, 1.0, 0.4347], ["Ga", 0.6667, 0.1667, 0.4347], ["Ga", 0.8333, 0.5, 0.4347], ["Ga", 0.0, 0.8333, 0.4347], ["Ga", 1.0, 0.3333, 0.4347], ["N", 0.0, 0.5, 0.421], ["N", 0.1667, 0.8333, 0.421], ["N", 0.0, 0.0, 0.421], ["N", 0.1667, 0.3333, 0.421], ["N", 0.3333, 0.6667, 0.421], ["N", 0.3333, 0.1667, 0.421], ["N", 0.5, 0.5, 0.421], ["N", 0.6667, 0.8333, 0.421], ["N", 0.5, 0.0, 0.421], ["N", 0.6667, 0.3333, 0.421], ["N", 0.8333, 0.6667, 0.421], ["N", 0.8333, 0.1667, 0.421], ["Ga", 0.0, 0.5, 0.379], ["Ga", 0.1667, 0.8333, 0.379], ["Ga", 0.0, 0.0, 0.379], ["Ga", 0.1667, 0.3333, 0.379], ["Ga", 0.3333, 0.6667, 0.379], ["Ga", 0.3333, 0.1667, 0.379], ["Ga", 0.5, 0.5, 0.379], ["Ga", 0.6667, 0.8333, 0.379], ["Ga", 0.5, 0.0, 0.379], ["Ga", 0.6667, 0.3333, 0.379], ["Ga", 0.8333, 0.6667, 0.379], ["Ga", 0.8333, 0.1667, 0.379], ["N", 0.1667, 0.6667, 0.3653], ["N", 0.3333, 1.0, 0.3653], ["N", 0.1667, 0.1667, 0.3653], ["N", 0.3333, 0.5, 0.3653], ["N", 0.5, 0.8333, 0.3653], ["N", 0.5, 0.3333, 0.3653], ["N", 0.6667, 0.6667, 0.3653], ["N", 0.8333, 1.0, 0.3653], ["N", 0.6667, 0.1667, 0.3653], ["N", 0.8333, 0.5, 0.3653], ["N", 0.0, 0.8333, 0.3653], ["N", 1.0, 0.3333, 0.3653], ["H", 0.3333, 1.0, 0.3434], ["H", 0.1667, 0.1667, 0.3434], ["H", 0.3333, 0.5, 0.3434], ["H", 0.5, 0.8333, 0.3434], ["H", 0.6667, 0.6667, 0.3434], ["H", 0.6667, 0.1667, 0.3434], ["H", 0.8333, 0.5, 0.3434], ["H", 0.0, 0.8333, 0.3434], ["H", 1.0, 0.3333, 0.3434], ["Ga", 0.0053, 0.5084, 0.002], ["Ga", 0.1643, 0.8463, 0.998], ["Ga", 0.9976, 0.0138, 0.0015], ["Ga", 0.1631, 0.3211, 0.9973], ["Ga", 0.3267, 0.6765, 0.9994], ["Ga", 0.3281, 0.1722, 0.9984], ["Ga", 0.5009, 0.5044, 0.9989], ["Ga", 0.6703, 0.8317, 0.9985], ["Ga", 0.5073, 0.0049, 1.0], ["Ga", 0.6663, 0.3348, 0.0064], ["Ga", 0.8388, 0.6707, 0.0019], ["Ga", 0.8525, 0.1747, 0.9996], ["N", 0.1645, 0.6803, 0.0147], ["N", 0.3408, 0.0095, 0.0122], ["N", 0.1659, 0.1658, 0.0158], ["N", 0.3284, 0.5034, 0.0104], ["N", 0.5046, 0.8348, 0.0128], ["N", 0.4998, 0.3355, 0.014], ["N", 0.6689, 0.6671, 0.0135], ["N", 0.8255, 0.9984, 0.0146], ["N", 0.677, 0.1712, 0.0124], ["N", 0.8331, 0.4993, 0.0152], ["N", 0.9993, 0.8453, 0.0142], ["N", 0.0077, 0.3411, 0.0147], ["Ga", 0.1669, 0.6692, 0.0558], ["Ga", 0.3338, 0.0012, 0.0547], ["Ga", 0.1665, 0.1667, 0.0565], ["Ga", 0.3313, 0.4999, 0.0541], ["Ga", 0.5011, 0.8331, 0.055], ["Ga", 0.4981, 0.3332, 0.0561], ["Ga", 0.6669, 0.667, 0.0554], ["Ga", 0.8321, 0.999, 0.056], ["Ga", 0.6684, 0.1657, 0.0558], ["Ga", 0.8347, 0.5008, 0.0569], ["Ga", 0.0012, 0.8358, 0.0557], ["Ga", 0.0015, 0.3338, 0.0558], ["N", 0.0, 0.5, 0.0694], ["N", 0.1667, 0.8333, 0.0694], ["N", 0.0, 0.0, 0.0694], ["N", 0.1667, 0.3333, 0.0694], ["N", 0.3333, 0.6667, 0.0694], ["N", 0.3333, 0.1667, 0.0694], ["N", 0.5, 0.5, 0.0694], ["N", 0.6667, 0.8333, 0.0694], ["N", 0.5, 0.0, 0.0694], ["N", 0.6667, 0.3333, 0.0694], ["N", 0.8333, 0.6667, 0.0694], ["N", 0.8333, 0.1667, 0.0694], ["Ga", 0.0, 0.5, 0.1114], ["Ga", 0.1667, 0.8333, 0.1114], ["Ga", 0.0, 0.0, 0.1114], ["Ga", 0.1667, 0.3333, 0.1114], ["Ga", 0.3333, 0.6667, 0.1114], ["Ga", 0.3333, 0.1667, 0.1114], ["Ga", 0.5, 0.5, 0.1114], ["Ga", 0.6667, 0.8333, 0.1114], ["Ga", 0.5, 0.0, 0.1114], ["Ga", 0.6667, 0.3333, 0.1114], ["Ga", 0.8333, 0.6667, 0.1114], ["Ga", 0.8333, 0.1667, 0.1114], ["N", 0.1667, 0.6667, 0.1252], ["N", 0.3333, 1.0, 0.1252], ["N", 0.1667, 0.1667, 0.1252], ["N", 0.3333, 0.5, 0.1252], ["N", 0.5, 0.8333, 0.1252], ["N", 0.5, 0.3333, 0.1252], ["N", 0.6667, 0.6667, 0.1252], ["N", 0.8333, 1.0, 0.1252], ["N", 0.6667, 0.1667, 0.1252], ["N", 0.8333, 0.5, 0.1252], ["N", 0.0, 0.8333, 0.1252], ["N", 1.0, 0.3333, 0.1252], ["Ga", 0.1667, 0.6667, 0.1671], ["Ga", 0.3333, 1.0, 0.1671], ["Ga", 0.1667, 0.1667, 0.1671], ["Ga", 0.3333, 0.5, 0.1671], ["Ga", 0.5, 0.8333, 0.1671], ["Ga", 0.5, 0.3333, 0.1671], ["Ga", 0.6667, 0.6667, 0.1671], ["Ga", 0.8333, 1.0, 0.1671], ["Ga", 0.6667, 0.1667, 0.1671], ["Ga", 0.8333, 0.5, 0.1671], ["Ga", 0.0, 0.8333, 0.1671], ["Ga", 1.0, 0.3333, 0.1671], ["N", 0.0, 0.5, 0.1809], ["N", 0.1667, 0.8333, 0.1809], ["N", 0.0, 0.0, 0.1809], ["N", 0.1667, 0.3333, 0.1809], ["N", 0.3333, 0.6667, 0.1809], ["N", 0.3333, 0.1667, 0.1809], ["N", 0.5, 0.5, 0.1809], ["N", 0.6667, 0.8333, 0.1809], ["N", 0.5, 0.0, 0.1809], ["N", 0.6667, 0.3333, 0.1809], ["N", 0.8333, 0.6667, 0.1809], ["N", 0.8333, 0.1667, 0.1809], ["Ga", 0.0, 0.5, 0.2229], ["Ga", 0.1667, 0.8333, 0.2229], ["Ga", 0.0, 0.0, 0.2229], ["Ga", 0.1667, 0.3333, 0.2229], ["Ga", 0.3333, 0.6667, 0.2229], ["Ga", 0.3333, 0.1667, 0.2229], ["Ga", 0.5, 0.5, 0.2229], ["Ga", 0.6667, 0.8333, 0.2229], ["Ga", 0.5, 0.0, 0.2229], ["Ga", 0.6667, 0.3333, 0.2229], ["Ga", 0.8333, 0.6667, 0.2229], ["Ga", 0.8333, 0.1667, 0.2229], ["N", 0.1667, 0.6667, 0.2366], ["N", 0.3333, 1.0, 0.2366], ["N", 0.1667, 0.1667, 0.2366], ["N", 0.3333, 0.5, 0.2366], ["N", 0.5, 0.8333, 0.2366], ["N", 0.5, 0.3333, 0.2366], ["N", 0.6667, 0.6667, 0.2366], ["N", 0.8333, 1.0, 0.2366], ["N", 0.6667, 0.1667, 0.2366], ["N", 0.8333, 0.5, 0.2366], ["N", 0.0, 0.8333, 0.2366], ["N", 1.0, 0.3333, 0.2366], ["H", 0.3333, 1.0, 0.2585], ["H", 0.1667, 0.1667, 0.2585], ["H", 0.3333, 0.5, 0.2585], ["H", 0.5, 0.8333, 0.2585], ["H", 0.6667, 0.6667, 0.2585], ["H", 0.6667, 0.1667, 0.2585], ["H", 0.8333, 0.5, 0.2585], ["H", 0.0, 0.8333, 0.2585], ["H", 1.0, 0.3333, 0.2585], ["O", 0.0078, 0.9855, 0.6396], ["O", 0.7608, 0.7193, 0.8448], ["O", 0.6217, 0.4732, 0.6903], ["Si", 0.8517, 0.9718, 0.7526], ["O", 0.0483, 0.5915, 0.8245], ["O", 0.4777, 0.8172, 0.92], ["Si", 0.9199, 0.8462, 0.6605], ["Si", 0.9525, 0.4187, 0.9391], ["O", 0.7555, 0.9762, 0.7249], ["Si", 0.5151, 0.8367, 0.6515], ["Si", 0.6435, 0.5626, 0.7192], ["O", 0.5363, 0.0147, 0.96], ["Sc", 0.9149, 0.157, 0.9303], ["Sc", 0.6171, 0.19, 0.9261], ["O", 0.4151, 0.6217, 0.868], ["O", 0.4118, 0.2434, 0.6672], ["O", 0.0362, 0.7752, 0.8592], ["Si", 0.7681, 0.8106, 0.9294], ["Si", 0.9583, 0.4498, 0.8467], ["Si", 0.8272, 0.534, 0.7596], ["O", 0.1897, 0.3131, 0.6386], ["O", 0.4519, 0.2144, 0.7769], ["O", 0.9195, 0.1392, 0.7605], ["Sc", 0.57, 0.5654, 0.8592], ["O", 0.7967, 0.397, 0.8488], ["Si", 0.1483, 0.3483, 0.829], ["O", 0.6585, 0.4942, 0.8837], ["O", 0.8005, 0.2789, 0.6898], ["O", 0.6437, 0.8305, 0.6369], ["O", 0.9182, 0.9594, 0.9238], ["O", 0.6521, 0.3754, 0.6401], ["Si", 0.0357, 0.0265, 0.8973], ["O", 0.3138, 0.7565, 0.9652], ["Sc", 0.1354, 0.5969, 0.7788], ["O", 0.5429, 0.1052, 0.7375], ["O", 0.3118, 0.6091, 0.7039], ["O", 0.3526, 0.619, 0.7699], ["O", 0.0366, 0.4025, 0.7733], ["O", 0.1715, 0.0223, 0.9078], ["O", 0.1112, 0.2416, 0.8026], ["O", 0.9844, 0.6538, 0.7689], ["O", 0.9422, 0.4461, 0.6408], ["O", 0.7151, 0.8352, 0.9596], ["O", 0.9256, 0.6665, 0.969], ["O", 0.9683, 0.958, 0.867], ["Si", 0.6504, 0.3656, 0.8655], ["Si", 0.4225, 0.7595, 0.8537], ["Sc", 0.7624, 0.7323, 0.7993], ["O", 0.0215, 0.8229, 0.6834], ["O", 0.7315, 0.5366, 0.7865], ["O", 0.0382, 0.3701, 0.9185], ["Si", 0.3986, 0.6146, 0.8025], ["O", 0.4498, 0.7619, 0.8191], ["Sc", 0.3489, 0.4915, 0.7354], ["O", 0.2826, 0.7758, 0.8567], ["O", 0.486, 0.4879, 0.6433], ["O", 0.9633, 0.9249, 0.7443], ["O", 0.7995, 0.6864, 0.9247], ["O", 0.5653, 0.864, 0.6849], ["O", 0.0604, 0.3502, 0.6789], ["O", 0.0525, 0.5022, 0.965], ["Si", 0.4092, 0.1174, 0.7482], ["Si", 0.4313, 0.3621, 0.9447], ["O", 0.0697, 0.7627, 0.9219], ["O", 0.8797, 0.4987, 0.9239], ["Si", 0.6111, 0.9016, 0.8989], ["O", 0.7432, 0.8652, 0.7758], ["O", 0.9865, 0.1613, 0.9721], ["O", 0.6078, 0.2337, 0.886], ["O", 0.5537, 0.3716, 0.8385], ["Sc", 0.2763, 0.4807, 0.667], ["O", 0.517, 0.2768, 0.9433], ["Si", 0.0678, 0.2737, 0.7708], ["O", 0.836, 0.9044, 0.6798], ["Si", 0.225, 0.6894, 0.7074], ["O", 0.798, 0.61, 0.7321], ["O", 0.7158, 0.0569, 0.911], ["O", 0.1791, 0.6912, 0.7396], ["Si", 0.696, 0.8591, 0.6993], ["O", 0.7896, 0.3795, 0.7514], ["O", 0.5286, 0.5119, 0.9604], ["Sc", 0.533, 0.3891, 0.7951], ["O", 0.1961, 0.318, 0.7495], ["O", 0.093, 0.6227, 0.6838], ["O", 0.837, 0.7099, 0.6412], ["O", 0.6373, 0.7021, 0.7105], ["O", 0.9578, 0.8555, 0.8122], ["Si", 0.9331, 0.8276, 0.8458], ["O", 0.5537, 0.8997, 0.867], ["Si", 0.1368, 0.7808, 0.672], ["Si", 0.9177, 0.6526, 0.935], ["O", 0.2424, 0.5093, 0.8163], ["O", 0.5143, 0.5669, 0.8089], ["O", 0.3401, 0.9439, 0.9244], ["O", 0.3, 0.2711, 0.9679], ["O", 0.1531, 0.1235, 0.6898], ["O", 0.3358, 0.3904, 0.6965], ["O", 0.2633, 0.9714, 0.7534], ["Si", 0.4144, 0.875, 0.9435], ["O", 0.6802, 0.8015, 0.9006], ["O", 0.8153, 0.2667, 0.9486], ["O", 0.5275, 0.4914, 0.7445], ["O", 0.872, 0.1823, 0.6437], ["O", 0.4899, 0.9596, 0.6401], ["O", 0.0624, 0.1819, 0.8995], ["Si", 0.1164, 0.6906, 0.8546], ["O", 0.1641, 0.8172, 0.6393], ["O", 0.3773, 0.2005, 0.7231], ["O", 0.3693, 0.6812, 0.6433], ["O", 0.051, 0.5476, 0.8741], ["O", 0.3639, 0.3836, 0.9155], ["O", 0.2739, 0.849, 0.694], ["Sc", 0.7395, 0.2086, 0.7293], ["Si", 0.3149, 0.2305, 0.6952], ["Si", 0.5476, 0.3973, 0.6602], ["O", 0.9992, 0.3331, 0.8399], ["Sc", 0.0808, 0.8371, 0.7416], ["O", 0.1708, 0.9489, 0.9644], ["Si", 0.1861, 0.9208, 0.9309], ["Sc", 0.0407, 0.1627, 0.664], ["O", 0.2324, 0.3344, 0.8552], ["Si", 0.9132, 0.3269, 0.6643], ["Sc", 0.2161, 0.3871, 0.8947]]}, "structure_after_r2scan": {"lattice_angstrom": [[9.567, 5.524, 0.0], [-9.567, 5.524, 0.0], [0.0, 0.0, 46.617]], "sites_fractional": [["Ga", 0.9939, 0.4916, 0.6035], ["Ga", 0.1649, 0.8273, 0.6011], ["Ga", 0.9975, 0.9916, 0.6003], ["Ga", 0.169, 0.3305, 0.6005], ["Ga", 0.3363, 0.6678, 0.602], ["Ga", 0.3328, 0.1652, 0.5963], ["Ga", 0.5002, 0.5005, 0.6038], ["Ga", 0.6654, 0.8304, 0.5991], ["Ga", 0.5019, 0.9972, 0.6024], ["Ga", 0.6682, 0.3371, 0.6033], ["Ga", 0.8329, 0.6662, 0.603], ["Ga", 0.8376, 0.1663, 0.6045], ["N", 0.1647, 0.6589, 0.5891], ["N", 0.3339, 0.9979, 0.5887], ["N", 0.164, 0.16, 0.5872], ["N", 0.3355, 0.5006, 0.5885], ["N", 0.4974, 0.8316, 0.5861], ["N", 0.4983, 0.3329, 0.5881], ["N", 0.6657, 0.6619, 0.5879], ["N", 0.8349, 0.0006, 0.5882], ["N", 0.6698, 0.1686, 0.5904], ["N", 0.8339, 0.5013, 0.5885], ["N", 0.0005, 0.8289, 0.5872], ["N", 0.0015, 0.3301, 0.5881], ["Ga", 0.1661, 0.6643, 0.5469], ["Ga", 0.3337, 0.9985, 0.5459], ["Ga", 0.1653, 0.1658, 0.5452], ["Ga", 0.3345, 0.501, 0.5466], ["Ga", 0.4991, 0.8328, 0.5455], ["Ga", 0.5014, 0.3351, 0.546], ["Ga", 0.6667, 0.6654, 0.5464], ["Ga", 0.8335, 0.0012, 0.5463], ["Ga", 0.6679, 0.1674, 0.5475], ["Ga", 0.834, 0.501, 0.5469], ["Ga", 0.9994, 0.8321, 0.546], ["Ga", 0.9996, 0.3331, 0.5466], ["N", 0.0, 0.5, 0.5324], ["N", 0.1667, 0.8333, 0.5324], ["N", 0.0, 0.0, 0.5324], ["N", 0.1667, 0.3333, 0.5324], ["N", 0.3333, 0.6667, 0.5324], ["N", 0.3333, 0.1667, 0.5324], ["N", 0.5, 0.5, 0.5324], ["N", 0.6667, 0.8333, 0.5324], ["N", 0.5, 0.0, 0.5324], ["N", 0.6667, 0.3333, 0.5324], ["N", 0.8333, 0.6667, 0.5324], ["N", 0.8333, 0.1667, 0.5324], ["Ga", 0.0, 0.5, 0.4904], ["Ga", 0.1667, 0.8333, 0.4904], ["Ga", 0.0, 0.0, 0.4904], ["Ga", 0.1667, 0.3333, 0.4904], ["Ga", 0.3333, 0.6667, 0.4904], ["Ga", 0.3333, 0.1667, 0.4904], ["Ga", 0.5, 0.5, 0.4904], ["Ga", 0.6667, 0.8333, 0.4904], ["Ga", 0.5, 0.0, 0.4904], ["Ga", 0.6667, 0.3333, 0.4904], ["Ga", 0.8333, 0.6667, 0.4904], ["Ga", 0.8333, 0.1667, 0.4904], ["N", 0.1667, 0.6667, 0.4767], ["N", 0.3333, 1.0, 0.4767], ["N", 0.1667, 0.1667, 0.4767], ["N", 0.3333, 0.5, 0.4767], ["N", 0.5, 0.8333, 0.4767], ["N", 0.5, 0.3333, 0.4767], ["N", 0.6667, 0.6667, 0.4767], ["N", 0.8333, 1.0, 0.4767], ["N", 0.6667, 0.1667, 0.4767], ["N", 0.8333, 0.5, 0.4767], ["N", 0.0, 0.8333, 0.4767], ["N", 1.0, 0.3333, 0.4767], ["Ga", 0.1667, 0.6667, 0.4347], ["Ga", 0.3333, 1.0, 0.4347], ["Ga", 0.1667, 0.1667, 0.4347], ["Ga", 0.3333, 0.5, 0.4347], ["Ga", 0.5, 0.8333, 0.4347], ["Ga", 0.5, 0.3333, 0.4347], ["Ga", 0.6667, 0.6667, 0.4347], ["Ga", 0.8333, 1.0, 0.4347], ["Ga", 0.6667, 0.1667, 0.4347], ["Ga", 0.8333, 0.5, 0.4347], ["Ga", 0.0, 0.8333, 0.4347], ["Ga", 1.0, 0.3333, 0.4347], ["N", 0.0, 0.5, 0.421], ["N", 0.1667, 0.8333, 0.421], ["N", 0.0, 0.0, 0.421], ["N", 0.1667, 0.3333, 0.421], ["N", 0.3333, 0.6667, 0.421], ["N", 0.3333, 0.1667, 0.421], ["N", 0.5, 0.5, 0.421], ["N", 0.6667, 0.8333, 0.421], ["N", 0.5, 0.0, 0.421], ["N", 0.6667, 0.3333, 0.421], ["N", 0.8333, 0.6667, 0.421], ["N", 0.8333, 0.1667, 0.421], ["Ga", 0.0, 0.5, 0.379], ["Ga", 0.1667, 0.8333, 0.379], ["Ga", 0.0, 0.0, 0.379], ["Ga", 0.1667, 0.3333, 0.379], ["Ga", 0.3333, 0.6667, 0.379], ["Ga", 0.3333, 0.1667, 0.379], ["Ga", 0.5, 0.5, 0.379], ["Ga", 0.6667, 0.8333, 0.379], ["Ga", 0.5, 0.0, 0.379], ["Ga", 0.6667, 0.3333, 0.379], ["Ga", 0.8333, 0.6667, 0.379], ["Ga", 0.8333, 0.1667, 0.379], ["N", 0.1667, 0.6667, 0.3653], ["N", 0.3333, 1.0, 0.3653], ["N", 0.1667, 0.1667, 0.3653], ["N", 0.3333, 0.5, 0.3653], ["N", 0.5, 0.8333, 0.3653], ["N", 0.5, 0.3333, 0.3653], ["N", 0.6667, 0.6667, 0.3653], ["N", 0.8333, 1.0, 0.3653], ["N", 0.6667, 0.1667, 0.3653], ["N", 0.8333, 0.5, 0.3653], ["N", 0.0, 0.8333, 0.3653], ["N", 1.0, 0.3333, 0.3653], ["H", 0.3333, 1.0, 0.3434], ["H", 0.1667, 0.1667, 0.3434], ["H", 0.3333, 0.5, 0.3434], ["H", 0.5, 0.8333, 0.3434], ["H", 0.6667, 0.6667, 0.3434], ["H", 0.6667, 0.1667, 0.3434], ["H", 0.8333, 0.5, 0.3434], ["H", 0.0, 0.8333, 0.3434], ["H", 1.0, 0.3333, 0.3434], ["Ga", 0.0045, 0.5065, 0.0018], ["Ga", 0.1631, 0.8441, 0.9975], ["Ga", 0.997, 0.0139, 0.0006], ["Ga", 0.162, 0.3207, 0.9975], ["Ga", 0.3256, 0.6755, 0.9996], ["Ga", 0.3272, 0.1715, 0.9984], ["Ga", 0.5006, 0.5036, 0.9985], ["Ga", 0.6703, 0.8311, 0.9989], ["Ga", 0.5057, 0.0035, 1.0], ["Ga", 0.6649, 0.3335, 0.0057], ["Ga", 0.8398, 0.67, 0.0018], ["Ga", 0.8507, 0.1728, 0.9994], ["N", 0.163, 0.6783, 0.0147], ["N", 0.3394, 0.0083, 0.0122], ["N", 0.1651, 0.1655, 0.0158], ["N", 0.3284, 0.5029, 0.0104], ["N", 0.5039, 0.834, 0.0128], ["N", 0.499, 0.335, 0.0139], ["N", 0.669, 0.6658, 0.0133], ["N", 0.8256, 0.9978, 0.0148], ["N", 0.6756, 0.17, 0.0124], ["N", 0.8324, 0.4976, 0.015], ["N", 0.9994, 0.8455, 0.014], ["N", 0.0061, 0.3387, 0.0148], ["Ga", 0.1665, 0.669, 0.0558], ["Ga", 0.3335, 0.0011, 0.0545], ["Ga", 0.1662, 0.1665, 0.0564], ["Ga", 0.3313, 0.4998, 0.054], ["Ga", 0.5011, 0.833, 0.055], ["Ga", 0.4981, 0.3333, 0.0559], ["Ga", 0.6669, 0.6667, 0.0553], ["Ga", 0.8323, 0.9992, 0.056], ["Ga", 0.6683, 0.1657, 0.0556], ["Ga", 0.8343, 0.5004, 0.0567], ["Ga", 0.0012, 0.8362, 0.0554], ["Ga", 0.0013, 0.3336, 0.0558], ["N", 0.0, 0.5, 0.0694], ["N", 0.1667, 0.8333, 0.0694], ["N", 0.0, 0.0, 0.0694], ["N", 0.1667, 0.3333, 0.0694], ["N", 0.3333, 0.6667, 0.0694], ["N", 0.3333, 0.1667, 0.0694], ["N", 0.5, 0.5, 0.0694], ["N", 0.6667, 0.8333, 0.0694], ["N", 0.5, 0.0, 0.0694], ["N", 0.6667, 0.3333, 0.0694], ["N", 0.8333, 0.6667, 0.0694], ["N", 0.8333, 0.1667, 0.0694], ["Ga", 0.0, 0.5, 0.1114], ["Ga", 0.1667, 0.8333, 0.1114], ["Ga", 0.0, 0.0, 0.1114], ["Ga", 0.1667, 0.3333, 0.1114], ["Ga", 0.3333, 0.6667, 0.1114], ["Ga", 0.3333, 0.1667, 0.1114], ["Ga", 0.5, 0.5, 0.1114], ["Ga", 0.6667, 0.8333, 0.1114], ["Ga", 0.5, 0.0, 0.1114], ["Ga", 0.6667, 0.3333, 0.1114], ["Ga", 0.8333, 0.6667, 0.1114], ["Ga", 0.8333, 0.1667, 0.1114], ["N", 0.1667, 0.6667, 0.1252], ["N", 0.3333, 1.0, 0.1252], ["N", 0.1667, 0.1667, 0.1252], ["N", 0.3333, 0.5, 0.1252], ["N", 0.5, 0.8333, 0.1252], ["N", 0.5, 0.3333, 0.1252], ["N", 0.6667, 0.6667, 0.1252], ["N", 0.8333, 1.0, 0.1252], ["N", 0.6667, 0.1667, 0.1252], ["N", 0.8333, 0.5, 0.1252], ["N", 0.0, 0.8333, 0.1252], ["N", 1.0, 0.3333, 0.1252], ["Ga", 0.1667, 0.6667, 0.1671], ["Ga", 0.3333, 1.0, 0.1671], ["Ga", 0.1667, 0.1667, 0.1671], ["Ga", 0.3333, 0.5, 0.1671], ["Ga", 0.5, 0.8333, 0.1671], ["Ga", 0.5, 0.3333, 0.1671], ["Ga", 0.6667, 0.6667, 0.1671], ["Ga", 0.8333, 1.0, 0.1671], ["Ga", 0.6667, 0.1667, 0.1671], ["Ga", 0.8333, 0.5, 0.1671], ["Ga", 0.0, 0.8333, 0.1671], ["Ga", 1.0, 0.3333, 0.1671], ["N", 0.0, 0.5, 0.1809], ["N", 0.1667, 0.8333, 0.1809], ["N", 0.0, 0.0, 0.1809], ["N", 0.1667, 0.3333, 0.1809], ["N", 0.3333, 0.6667, 0.1809], ["N", 0.3333, 0.1667, 0.1809], ["N", 0.5, 0.5, 0.1809], ["N", 0.6667, 0.8333, 0.1809], ["N", 0.5, 0.0, 0.1809], ["N", 0.6667, 0.3333, 0.1809], ["N", 0.8333, 0.6667, 0.1809], ["N", 0.8333, 0.1667, 0.1809], ["Ga", 0.0, 0.5, 0.2229], ["Ga", 0.1667, 0.8333, 0.2229], ["Ga", 0.0, 0.0, 0.2229], ["Ga", 0.1667, 0.3333, 0.2229], ["Ga", 0.3333, 0.6667, 0.2229], ["Ga", 0.3333, 0.1667, 0.2229], ["Ga", 0.5, 0.5, 0.2229], ["Ga", 0.6667, 0.8333, 0.2229], ["Ga", 0.5, 0.0, 0.2229], ["Ga", 0.6667, 0.3333, 0.2229], ["Ga", 0.8333, 0.6667, 0.2229], ["Ga", 0.8333, 0.1667, 0.2229], ["N", 0.1667, 0.6667, 0.2366], ["N", 0.3333, 1.0, 0.2366], ["N", 0.1667, 0.1667, 0.2366], ["N", 0.3333, 0.5, 0.2366], ["N", 0.5, 0.8333, 0.2366], ["N", 0.5, 0.3333, 0.2366], ["N", 0.6667, 0.6667, 0.2366], ["N", 0.8333, 1.0, 0.2366], ["N", 0.6667, 0.1667, 0.2366], ["N", 0.8333, 0.5, 0.2366], ["N", 0.0, 0.8333, 0.2366], ["N", 1.0, 0.3333, 0.2366], ["H", 0.3333, 1.0, 0.2585], ["H", 0.1667, 0.1667, 0.2585], ["H", 0.3333, 0.5, 0.2585], ["H", 0.5, 0.8333, 0.2585], ["H", 0.6667, 0.6667, 0.2585], ["H", 0.6667, 0.1667, 0.2585], ["H", 0.8333, 0.5, 0.2585], ["H", 0.0, 0.8333, 0.2585], ["H", 1.0, 0.3333, 0.2585], ["O", 0.0009, 0.9812, 0.6403], ["O", 0.7522, 0.7117, 0.8451], ["O", 0.6244, 0.4701, 0.6907], ["Si", 0.848, 0.969, 0.7524], ["O", 0.0434, 0.5796, 0.8242], ["O", 0.4763, 0.8098, 0.9215], ["Si", 0.9167, 0.8397, 0.6609], ["Si", 0.9532, 0.4122, 0.9391], ["O", 0.7482, 0.9649, 0.7249], ["Si", 0.5139, 0.8339, 0.6515], ["Si", 0.64, 0.555, 0.72], ["O", 0.5347, 0.0128, 0.96], ["Sc", 0.9122, 0.149, 0.9301], ["Sc", 0.6162, 0.1867, 0.9257], ["O", 0.4028, 0.6046, 0.869], ["O", 0.4152, 0.2422, 0.6667], ["O", 0.0235, 0.7578, 0.8595], ["Si", 0.7668, 0.8046, 0.93], ["Si", 0.9492, 0.4342, 0.8451], ["Si", 0.8269, 0.5345, 0.7601], ["O", 0.196, 0.3114, 0.6384], ["O", 0.4508, 0.2088, 0.777], ["O", 0.9167, 0.1396, 0.7579], ["Sc", 0.5633, 0.5519, 0.8588], ["O", 0.787, 0.3802, 0.8466], ["Si", 0.1398, 0.3326, 0.8279], ["O", 0.6601, 0.4863, 0.8826], ["O", 0.8078, 0.2785, 0.6905], ["O", 0.6438, 0.8296, 0.637], ["O", 0.9172, 0.9524, 0.924], ["O", 0.6562, 0.3751, 0.6403], ["Si", 0.0324, 0.0185, 0.8971], ["O", 0.3104, 0.7571, 0.9658], ["Sc", 0.1353, 0.5941, 0.778], ["O", 0.5465, 0.1013, 0.7384], ["O", 0.3089, 0.6037, 0.7036], ["O", 0.3506, 0.6132, 0.7702], ["O", 0.036, 0.3995, 0.7722], ["O", 0.1692, 0.0155, 0.9071], ["O", 0.103, 0.2297, 0.8007], ["O", 0.9852, 0.6523, 0.769], ["O", 0.9469, 0.4457, 0.641], ["O", 0.7175, 0.834, 0.9602], ["O", 0.9314, 0.6643, 0.9695], ["O", 0.9619, 0.9463, 0.8673], ["Si", 0.6452, 0.3552, 0.8642], ["Si", 0.4102, 0.7432, 0.8551], ["Sc", 0.7552, 0.7307, 0.7995], ["O", 0.0222, 0.8216, 0.6837], ["O", 0.7321, 0.5377, 0.7871], ["O", 0.0376, 0.363, 0.9184], ["Si", 0.3918, 0.6048, 0.8029], ["O", 0.4358, 0.7481, 0.8204], ["Sc", 0.351, 0.4911, 0.7352], ["O", 0.2701, 0.7581, 0.8589], ["O", 0.4904, 0.4884, 0.6436], ["O", 0.9599, 0.9218, 0.7448], ["O", 0.7982, 0.6799, 0.9259], ["O", 0.5588, 0.854, 0.6851], ["O", 0.0667, 0.3504, 0.6786], ["O", 0.0535, 0.4941, 0.9652], ["Si", 0.4118, 0.114, 0.7481], ["Si", 0.4302, 0.358, 0.9444], ["O", 0.0697, 0.7563, 0.9217], ["O", 0.8794, 0.4931, 0.9249], ["Si", 0.6065, 0.8921, 0.8995], ["O", 0.7428, 0.8704, 0.7769], ["O", 0.9849, 0.1559, 0.972], ["O", 0.6022, 0.225, 0.8855], ["O", 0.5471, 0.3642, 0.8381], ["Sc", 0.2834, 0.4796, 0.6667], ["O", 0.5206, 0.2763, 0.944], ["Si", 0.0661, 0.2708, 0.7692], ["O", 0.8251, 0.8844, 0.6809], ["Si", 0.2246, 0.6866, 0.7072], ["O", 0.796, 0.6101, 0.7328], ["O", 0.7118, 0.049, 0.9109], ["O", 0.1823, 0.6919, 0.7395], ["Si", 0.6868, 0.8464, 0.6999], ["O", 0.7876, 0.3794, 0.752], ["O", 0.5244, 0.5092, 0.9599], ["Sc", 0.532, 0.3857, 0.794], ["O", 0.197, 0.3159, 0.7486], ["O", 0.0888, 0.6195, 0.6846], ["O", 0.8378, 0.7041, 0.6413], ["O", 0.6213, 0.6889, 0.7121], ["O", 0.9506, 0.8462, 0.8126], ["Si", 0.9246, 0.8154, 0.8461], ["O", 0.5431, 0.8837, 0.868], ["Si", 0.1356, 0.7772, 0.6722], ["Si", 0.9189, 0.6481, 0.9354], ["O", 0.2369, 0.4941, 0.816], ["O", 0.5108, 0.5617, 0.8092], ["O", 0.34, 0.9399, 0.9239], ["O", 0.2993, 0.2667, 0.9674], ["O", 0.1573, 0.1219, 0.6897], ["O", 0.3409, 0.3886, 0.6966], ["O", 0.2639, 0.9696, 0.7529], ["Si", 0.4129, 0.8725, 0.9437], ["O", 0.677, 0.7936, 0.9015], ["O", 0.8151, 0.2605, 0.9487], ["O", 0.5255, 0.4799, 0.7455], ["O", 0.8764, 0.182, 0.6439], ["O", 0.4903, 0.958, 0.6403], ["O", 0.058, 0.1734, 0.8993], ["Si", 0.1043, 0.6736, 0.8551], ["O", 0.1605, 0.8119, 0.6393], ["O", 0.3839, 0.198, 0.7225], ["O", 0.369, 0.6784, 0.643], ["O", 0.0351, 0.5276, 0.8736], ["O", 0.363, 0.3756, 0.9148], ["O", 0.2764, 0.845, 0.693], ["Sc", 0.7427, 0.2092, 0.7301], ["Si", 0.3194, 0.2284, 0.695], ["Si", 0.5514, 0.3966, 0.6604], ["O", 0.9905, 0.3182, 0.8383], ["Sc", 0.0799, 0.8363, 0.742], ["O", 0.1699, 0.9445, 0.9637], ["Si", 0.1854, 0.9156, 0.9303], ["Sc", 0.0467, 0.1639, 0.664], ["O", 0.2211, 0.3165, 0.8543], ["Si", 0.9183, 0.327, 0.6646], ["Sc", 0.2137, 0.3779, 0.8937]]}, "definitions": "The barrier for holes is the channel's valence edge less the insulator's, and that for electrons is the insulator's conduction edge less the channel's. By our own rule, the glass's valence edge passes over one filled level for every 20 anions, which in oxides usually puts it 0.2 to 0.7 eV under the highest, and with nitrogen can put it further. Its conduction edge passes over up to as many empty levels that are spread over fewer than ten atoms.", "run_times": ["r²SCAN and HSE06 on the channel's crystal (4 atoms): 11 s on 16 vCPUs (Intel Xeon).", "melt, quench and vibrations of the glass with PET-MAD, 6 runs (114 atoms): 978 to 2,525 s each on 4 vCPUs (AMD EPYC, Intel Xeon).", "r²SCAN relaxation of the glass in the DFT code, 6 runs (114 atoms): 125 to 663 s each on 16 vCPUs (AMD EPYC, Intel Xeon).", "levels of the glass in the DFT code, once with HSE06 and twice with dielectric-dependent PBE0, 6 runs (114 atoms): 268 to 544 s each on 16 vCPUs (AMD EPYC, Intel Xeon).", "melt and quench of the insulator on the channel with PET-MAD, 10 runs (291 atoms): 796 to 1,895 s each on 16 vCPUs (AMD EPYC, Intel Xeon).", "r²SCAN relaxation of the stack in the DFT code, 10 runs (381 atoms): 300 to 758 s each on 16 vCPUs (AMD EPYC)."]}